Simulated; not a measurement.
{"formula": "CaTiTeO6", "space_group": "P312", "property": "point defect", "of": {"defect": "Al on Ti's site"}, "method": {"name": "HSE06 supercell at one k-point, with the atoms held where r²SCAN left them after a search in PBEsol, and corrected for its size", "program": "VASP 6.6.1, with our DFT code for the band gap and the permittivities, and pydefect 0.10.1 for the correction", "known_error": "Only two deep acceptors' levels were checked, which were 0.06 and 0.13 eV deeper than measured; it binds localised holes less deeply than our study in r²SCAN, by up to 2 eV in the widest gaps."}, "notes": ["Charges from +3 to −1 were calculated, in a supercell of 72 atoms whose images lie 10.0 Å apart. There, at one mean-value k-point, away from Γ, VASP relaxed 16 defect structures with PBEsol, and then, with r²SCAN, the best at each charge that the defect held. A relaxation stops, often at its first step in the second functional, once it is predicted to gain under 4 meV more in the first or 8 meV in the second, and that gain is counted. One that runs out of steps may have up to 50 meV left. The size correction (after Kumagai and Oba) uses a static permittivity of 9.3 to 15.8 by axis.", "VASP then ran HSE06 on four of the defect's structures and on the perfect cell, with the atoms held. Those are the states that were stable in r²SCAN or might become so, and the hybrid hasn't tested any other charge. The valence-band top is the perfect cell's highest level, moved by r²SCAN's step from its k-point to the true top, and the gap of 4.3 eV is HSE06's by our DFT code. These values leave out spin–orbit coupling, which hardly changes the ground state's gap.", "Each charge's spin was chosen at a k-point that splits degenerate levels, and in PBEsol unless another came close there, so a higher one may be the true one. Only the nearest neighbours are listed, so longer bonds may be left out.", "In such a compound of Ti, HSE06's gap may be too wide as well as too narrow, and the levels' depths err with it.", "The remaining notes are on the crystal's structure and ground state.", "In a wide-gap oxide of Ti, V, Nb, Ta, Mo or W, the gap in r²SCAN is typically 0 to 15% below the measured edge of absorption, by our tests."], "caution": "Some of these results are doubtful; see the notes after them.", "structure": {"cell": {"a": 5.16, "c": 5.007}, "sites": [["Ca", "1a", 0, 0, 0], ["Ti", "1d", "1/3", "2/3", 0.5], ["Te", "1f", "2/3", "1/3", 0.5], ["O", "6l", 0.3758, 0.0061, 0.7131]], "relaxed_in": "r²SCAN", "starting_structure": "a calculated one, made by putting other elements into a structure from the Materials Project or the Crystallography Open Database and relaxing it with the learned potential PET-OMat"}, "values": {"host_band_gap_eV": 4.29, "stable_charges": null, "transition_levels": [{"charges": "+1/0", "above_valence_band_eV": null, "below_conduction_band_eV": null}, {"charges": "0/-1", "above_valence_band_eV": 1.03, "below_conduction_band_eV": 3.27}]}, "ground_state": {"method": "r²SCAN", "program": "our DFT code", "energy_above_hull_meV_per_atom": 0, "magnetic_order": "none"}, "notes_on_the_results": {"notes": ["The study in r²SCAN has these doubts. At a charge of +1 the second hole comes out 1.16 eV less deep than the first, but from plain r²SCAN, which tends to spread such carriers. So that charge may well lie lower, and its energy and levels aren't settled. By this method a hole also traps itself in the perfect crystal, by 0.71 eV, so no more than the rest of its depth binds it to the defect. The hybrid ran only on its structures, so a level beside a charge of +1 isn't settled here either.", "As the Fermi level rises through the gap, the defect's charge seems to go from +1 to 0, then −1. (+1/0) isn't settled, and came out 0.34 eV above the valence-band top and 3.96 eV below the conduction-band bottom. (0/−1) lies 1.03 eV above the valence-band top and 3.27 eV below the conduction-band bottom.", "Counting from the valence-band top, the study from r²SCAN's energies, in the same gap, has (+1/0) unsettled at 0.38 eV; (0/−1) at 1.54 eV. That study's energy at a charge of 0 isn't plain r²SCAN's, whose self-interaction tends to spread a carrier. The trapped hole's energy is taken from its orbital, as calculated in the same structure without that carrier. Not all of that study's levels are settled.", "At a charge of −1, it has 6 O at 1.93 Å, where Ti had 6 O at 1.97 Å. At a charge of 0, with one unpaired electron and 89% of the atoms' spin on two O, it has 6 O at 1.87 to 1.94 Å, where Ti had 6 O at 1.97 Å. At a charge of +1, with two unpaired electrons and 85% of the atoms' spin on four O, it has 6 O at 1.89 to 1.92 Å, where Ti had 6 O at 1.97 Å.", "At a charge of +1, HSE06 leaves a force of 1.2 eV/Å, net of any in the perfect cell, on an atom, so that state might gain up to some tenths of an eV by relaxing. With self-interaction taken out, the study in r²SCAN traps a hole 1.54 eV from the valence-band top, at a charge of 0. Methods can differ by half an eV or more on such a carrier, even on one structure."]}, "run_times": {"this_property": ["Our DFT code, r²SCAN single point (9 atoms, 96 k-points): 6 s on 4 vCPUs (AMD EPYC).", "Our DFT code, HSE06 single point with band energies (9 atoms, 4×4×4 k-mesh, bands at 2 k-points): 20 s on 16 vCPUs (AMD EPYC).", "Our DFT code, r²SCAN single point with band energies (9 atoms, 6×6×6 k-mesh, bands at 4 k-points): 8 s on 4 vCPUs (AMD EPYC).", "Our DFT code, r²SCAN DFPT Γ-point phonons, permittivity and Born charges with their ground state (9 atoms, 96 k-points, further k-points of its own for the field's response): 18 s on 16 vCPUs (AMD EPYC).", "pydefect, finite-size charge corrections, 26 runs: 2 to 3 s each on 4 vCPUs, summing to 54 s.", "Its runs, timed or not, include those on the perfect crystal, and the semilocal search for the defect's structures."]}}